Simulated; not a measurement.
{"formula": "Y6AuZn2", "space_group": "Immm", "property": "optical response and colour of a metal", "method": {"name": "r²SCAN", "program": "dft", "known_error": "In our tests on 21 metals, its reflectance near 633 nm missed the measured one by 4 percentage points in the median, but by 19 to 28 in copper, TiN and AuAl₂, and in an earlier test by 38 in VN."}, "notes": ["The spectrum is that of independent particles, without local fields or spin–orbit coupling. The free electrons' damping isn't calculated, but taken as 0.1 eV. The transitions between bands are smeared by 0.1 eV, and their lifetimes, which would smooth peaks and dips, are left out.", "A reflectance is a flat surface's at normal incidence, and the colour is that of its mirror reflection in daylight. They and ε are means over polarisations. The film is free-standing and has that mean ε, and the sunlight is AM1.5G. The sphere is far smaller than the wavelength, and a value for a range is a mean over photon energy.", "The lowest plasmon is taken as the first energy at which ε₁ rises through zero with an ε₂ under 2, or under 5 if that zero is sharp. The strongest peak of energy loss can lie far higher. Over 8 eV ε₁ often grazes zero, so the plasmon can be many eV wide, and another zero could have counted. Its energy hasn't been tested against measurement."], "structure": {"cell": {"a": 9.724, "b": 9.869, "c": 9.877}, "sites": [["Y", "8l", 0, 0.3253, 0.2868], ["Y", "8m", 0.176, 0, 0.2663], ["Y", "8n", 0.1931, 0.2503, 0], ["Au", "2a", 0, 0, 0], ["Au", "2d", 0.5, 0, 0.5], ["Zn", "4e", 0.3643, 0, 0], ["Zn", "4h", 0, 0.1249, 0.5]], "relaxed_in": "r²SCAN", "starting_structure": "a calculated one from the Alexandria database"}, "values": {"unscreened_plasma_energy_of_free_electrons_eV": 1.61, "least_unscreened_plasma_energy_over_polarisations_eV": 1.49, "polarisation_of_plasmon_and_onset": "along b", "lowest_plasmon_eV": 12.33, "interband_onset_eV": null, "reflectance_percent": {"450 nm": 52, "550 nm": 57, "633 nm": 59, "650 nm": 60}, "permittivity_at_633_nm": {"ε1": -6.2, "ε2": 16}, "interband_ε2": {"0.5 eV": 68, "0.75 eV": 44, "1 eV": 32, "1.25 eV": 31, "1.5 eV": 26, "2 eV": 16, "3 eV": 6.8, "5 eV": 5.0}, "plasmonic_quality_−ε1/ε2_at_633_nm": 0.38, "colour_CIELAB": {"L*": 80, "a*": 0, "b*": 5, "C*": 5}, "sunlight_absorbed_by_an_opaque_piece_percent": 41, "daylight_through_a_10_nm_film_percent": 31, "width_of_hyperbolic_range_eV": 0.0, "absorption_of_a_small_sphere_in_water_um2_per_um3": {"400 to 700 nm": 26, "700 to 1350 nm": 5.2}, "mean_interband_ε2_from_800_to_2500_nm": 37}, "ground_state": {"method": "r²SCAN", "program": "dft", "energy_above_hull_meV_per_atom": 69, "magnetic_order": "none"}, "notes_on_the_results": {"notes": ["The free electrons' plasma energy is 1.61 eV (1.5 along a, 1.8 along b and 1.5 along c). The plasmon is given for light polarised along b, where the crystal conducts best. That polarisation's ε₁ first rises through zero at 0.97 eV, but with an ε₂ of 32 that is too damped to count as a plasmon. The lowest zero that is sharp, or has little loss, is the plasmon at 12.33 eV.", "Up to 8 eV, the mean ε₂ of the transitions between bands has a local peak of 6.0 at 6.1 eV. For light polarised along b, the ε₂ of the transitions between bands is already over 1 at 0.3 eV, the lowest energy that is looked at, so no onset is given. A clear window, in which it stays under 1 just above the plasmon, is looked for only where the plasmon lies under 5 eV.", "At 633 nm, depending on the polarisation, it reflects 58% along a, 62% along b and 57% along c, a contrast of 5 points.", "The absorption of a small sphere of it in water has no strong, clear peak between 0.5 and 5 eV, but rises to 64 μm² per μm³ by 5 eV. The sphere's plasmon needs ε₁ near −3.5 and a small ε₂.", "From 5.36 eV to 6.09 eV, ε₁ is negative for one polarisation and positive for another, and that is the widest of several such stretches. But to count as hyperbolic it has to be larger in size than ε₂ in both, and no such range is 0.05 eV wide. Within that stretch it comes nearest at 5.67 eV, where ε is 0.62 + 5.6i along a, −0.63 + 5.7i along b and −0.16 + 6.2i along c."]}, "run_times": {"this_property": ["r²SCAN single point with independent-particle optics (18 atoms, 5×5×5 k-mesh, 300 bands, k·p interpolation between the k-points): 2.3 min on 16 vCPUs (Intel Xeon)."]}}